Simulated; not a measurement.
{"formula": "InTiSnCl6", "space_group": "C2", "property": "refractive index and optical absorption", "method": {"name": "r²SCAN+U+rVV10 by independent particles, moved to HSE06's gap, without excitons, local fields, phonons or spin–orbit coupling", "program": "dft", "known_error": "We have no test on magnets, and in our tests on 54 other crystals with direct gaps over 1.2 eV, it missed the refractive index measured below the gap by 3% on average."}, "notes": ["In a magnet one shift for all transitions is crude, and those within an ion's own shell, which colour many such crystals, are missing.", "HSE06 can hold up moments and open a false gap in a compound that is really a metal, as many with one d electron or a mixed valence are.", "The onsets share the error of HSE06's gap. In our tests on 44 magnetic insulators of 3d metals, HSE06 missed the measured gap, mostly an edge of absorption, by 0.7 eV on average, and was usually too wide.", "Coordinates of k are in the reciprocal axes of the conventional cell.", "The remaining notes are on the crystal's structure and ground state.", "In our tests on five chlorides and bromides, the gap in r²SCAN with a U was up to 1.5 eV too narrow.", "r²SCAN+U+rVV10 can choose the wrong magnetic order, or give one to a crystal that really has none.", "A U can give moments to a compound with one d electron that really has none, as it does the metal SrVO₃, and VO₂, whose ions really pair.", "With a U, an order of the d orbitals can distort a crystal far more than it really does."], "caution": "The crystal's structure or ground state is in some doubt; see the notes after the results.", "values": {"refractive_index_at_long_wavelengths": 2.05, "electronic_permittivity": 4.21, "refractive_index_at_589_nm": 2.16, "refractive_index_at_589_nm_by_polarisation": {"along b": 2.09, "at 23° from c": 2.09, "at 20° from a": 2.3}, "birefringence_at_long_wavelengths": 0.165, "birefringence_at_589_nm": 0.214, "abbe_number": null, "onset_of_direct_absorption_at_1_per_μm_eV": 2.62, "onset_above_band_gap_eV": 0.18, "onset_of_direct_absorption_at_10_per_μm_eV": 3.39, "direct_absorption_at_589_nm_per_μm": 0, "efficiency_of_an_ideal_solar_cell_0.5_μm_thick_by_direct_absorption_percent": 7.5}, "structure": {"cell": {"a": 7.623, "b": 10.672, "c": 6.252, "beta": 93.62}, "sites": [["In", "2a", 0, 0, 0], ["Ti", "2b", 0, 0.3271, 0.5], ["Sn", "2b", 0, 0.6904, 0.5], ["Cl", "4c", 0.1428, 0.4986, 0.7168], ["Cl", "4c", 0.1827, 0.1721, 0.711], ["Cl", "4c", 0.2109, 0.3206, 0.2379]], "relaxed_in": "r²SCAN+U+rVV10 (U = 1.4 eV on Ti)", "starting_structure": "a calculated one from the Alexandria database"}, "ground_state": {"method": "r²SCAN+U+rVV10", "program": "dft", "energy_above_hull_meV_per_atom": 54, "magnetic_order": "ferromagnetic", "kind_of_order_is_decided_in_this_method": false}, "notes_on_the_results": {"notes": ["Every transition is moved up by 0.86 eV, which makes the least direct gap 2.61 eV, as in HSE06. The band gap in HSE06 is 2.44 eV, and without phonons nothing is absorbed between the two.", "The transition across r²SCAN+U+rVV10's least direct gap, at the zone-boundary point k = (0, 1, 0), is weak: its Kane energy 2|p|²/m is 0.05 eV, as a mean over polarisations. That is summed over the 2 transitions within about 0.03 eV of the lowest. The first transition at that point whose mean Kane energy is 1 eV or more lies 2.82 eV higher.", "The polarisations' onsets lie close together: their spread, from where one reaches 1 per μm to where all do, is 0.06 eV.", "Up to 10 eV, the mean ε₂, smoothed by 0.1 eV, has peaks of 0.50 at 2.8 eV and 5.3 at 6.4 eV.", "The mean index rises by 0.1355 from 656 to 486 nm, for an Abbe number of 8.6, which doesn't count, since the crystal absorbs at or near those wavelengths.", "Sunlight (AM1.5G) offers 7.0 mA/cm² above the band gap of 2.44 eV, of which a film 500 nm thick on a mirror, with no reflection at its front, absorbs 3.8 by direct transitions. With only the radiative loss of a perfect absorber with that gap, a film's efficiency would be 7.5%.", "The remaining notes are on the crystal's structure and ground state.", "The crystal's relaxation moved far from the starting structure.", "The crystal's relaxation began in space group P312 with 9 atoms in the primitive cell, and didn't keep that symmetry.", "The magnetic order is undecided, since the lowest states are too close to rank with confidence.", "The gap depends on the order: in r²SCAN+U+rVV10 and on the same k-points, another state, with opposed spins and no net moment, has a gap that is 0.13 eV wider."]}, "run_times": {"this_property": ["HSE06 single point with band energies (9 atoms, 30 k-points, bands at 6 k-points, spin-polarised): 67 s on 16 vCPUs (Intel Xeon).", "r²SCAN+U+rVV10 single point with independent-particle optics (9 atoms, 192 k-points, 96-point k-mesh for the optics, 92 bands, k·p interpolation between the k-points, spin-polarised): 64 s on 16 vCPUs (Intel Xeon).", "r²SCAN+U+rVV10 single point with independent-particle optics (9 atoms, 192 k-points, 1 k-point for the optics, 22 empty bands, spin-polarised): 81 s on 16 vCPUs (Intel Xeon).", "Together these used 57 vCPU-minutes."]}}